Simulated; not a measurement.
{"formula": "C7H14Ag2N4S2", "space_group": "P-1", "property": "effective masses", "method": {"name": "r²SCAN+rVV10 without spin–orbit coupling or phonons, as the bare bands' conductivity masses, averaged over each edge's carriers at 300 K", "program": "The DFT code and BoltzTraP2 26.3.1"}, "notes": ["A carrier's mass is the harmonic mean over directions.", "The distance to the next band is the least at one k-point, among the states within 0.1 eV of the edge.", "A density-of-states mass gives the effective density of states at 300 K, and can lie under the conductivity mass where a band isn't parabolic.", "Values are capped at 50 mₑ. A heavier mass is only rough, and the interpolation's noise can make it far too light.", "Coordinates of k are in the reciprocal axes of the conventional cell.", "The remaining notes are on the crystal's structure and ground state.", "r²SCAN+rVV10 puts Cu's and Ag's filled d levels too high, so such a compound's gap is typically 0.6 to 1.1 eV too narrow, and can close."], "caution": "Some of these results are doubtful; see the notes after them.", "structure": {"cell": {"a": 5.872, "b": 6.732, "c": 15.628, "alpha": 85.33, "beta": 84.55, "gamma": 79.87}, "sites": [["Ag", "2i", 0.0626, 0.2313, 0.0492], ["Ag", "2i", 0.145, 0.2695, 0.5239], ["C", "2i", 0.2466, 0.763, 0.3269], ["C", "2i", 0.3635, 0.8745, 0.7934], ["C", "2i", 0.3529, 0.6743, 0.576], ["C", "2i", 0.3951, 0.6521, 0.8224], ["C", "2i", 0.4079, 0.7776, 0.0499], ["C", "2i", 0.4168, 0.0648, 0.2528], ["C", "2i", 0.4606, 0.8443, 0.2867], ["N", "2i", 0.1283, 0.875, 0.4008], ["N", "2i", 0.1717, 0.5887, 0.8529], ["N", "2i", 0.3988, 0.2557, 0.9791], ["N", "2i", 0.4816, 0.2688, 0.4583], ["H", "2i", 0.0632, 1.0196, 0.3802], ["H", "2i", 0.0821, 0.5785, 0.8013], ["H", "2i", 0.1205, 0.7692, 0.2791], ["H", "2i", 0.2023, 0.4479, 0.8831], ["H", "2i", 0.2496, 0.8876, 0.4418], ["H", "2i", 0.2225, 0.9097, 0.7502], ["H", "2i", 0.2947, 0.6047, 0.35], ["H", "2i", 0.3088, 0.9644, 0.8495], ["H", "2i", 0.2787, 0.0891, 0.2085], ["H", "2i", 0.3572, 0.1625, 0.3061], ["H", "2i", 0.4095, 0.1761, 0.6656], ["H", "2i", 0.4797, 0.5633, 0.7687], ["H", "2i", 0.4619, 0.2491, 0.7662], ["H", "2i", 0.5079, 0.6202, 0.8753], ["S", "2i", 0.1166, 0.6006, 0.6216], ["S", "2i", 0.1391, 0.8228, 0.0918]], "relaxed_in": "r²SCAN+rVV10", "starting_structure": "a measured one from the Crystallography Open Database"}, "values": {"electron_mass_mₑ": 5.4, "electron_masses_by_direction_mₑ": {"at 16° from b": 3.1, "at 16° from the normal to the bc plane": 4.3, "normal to the ab plane": "over 50"}, "electron_mass_within_layers_mₑ": 7.0, "electron_density_of_states_mass_mₑ": 4.5, "effective_density_of_conduction_states_at_300_K_per_cm3": 2.4e+20, "conduction_bottom_at": "Γ", "distance_to_the_next_conduction_band_eV": 0.53, "hole_mass_mₑ": 4.6, "hole_masses_by_direction_mₑ": {"at 4° from a": 1.6, "at 5° from the normal to the ac plane": 23, "normal to the ab plane": "over 50"}, "hole_mass_within_layers_mₑ": 3.3, "hole_density_of_states_mass_mₑ": 5.7, "effective_density_of_valence_states_at_300_K_per_cm3": 3.4e+20, "valence_top_at": "zone-boundary point k = (0.5, 0.5, 0)", "distance_to_the_next_valence_band_eV": 0.2}, "ground_state": {"method": "r²SCAN+rVV10", "program": "dft", "energy_above_hull_meV_per_atom": 166, "magnetic_order": "none"}, "notes_on_the_results": {"notes": ["Electrons, whose edge lies at Γ: 3.11 mₑ at 16° from b, 4.30 at 16° from the normal to the bc plane and 190 normal to the ab plane, with a harmonic mean of 5.37. Within the layers the mass runs from 4.00 mₑ at 3° from a to 26.5 at 2° from [01−1], with a harmonic mean of 6.95. Their density-of-states mass, with all bands and valleys, is 4.50 mₑ. At the edge's own wavevector, the next band lies 0.73 eV higher. Among the states within 0.1 eV of the edge, that vertical distance falls to about 0.53 eV.", "Holes, whose edge lies at the zone-boundary point k = (0.5, 0.5, 0): 1.64 mₑ at 4° from a, 22.8 at 5° from the normal to the ac plane and 8500 normal to the ab plane, with a harmonic mean of 4.60. Within the layers the mass runs from 1.65 mₑ along a to 190 at 20° from the normal to the ab plane, with a harmonic mean of 3.27, or 3.19 with the heavier counted as 50. Their density-of-states mass, with all bands and valleys, is 5.69 mₑ. At the edge's own wavevector, the next band lies 0.34 eV lower. Among the states within 0.1 eV of the edge, that vertical distance falls to about 0.20 eV.", "The remaining notes are on the crystal's structure and ground state.", "Its volume ends 7% smaller than in the measured structure from which it began. The calculation leaves out thermal and zero-point expansion."], "on_the_method": {"known_error": "We have no test on bands as narrow as its electrons' and holes', whose masses depend strongly on the functional, and whose real carriers often hop as small polarons."}}, "run_times": {"this_property": ["r²SCAN+rVV10 single point with band energies, 4 runs (58 atoms, 16 k-points): from 22 s (bands at 50 k-points) to 1.7 min (bands at 320 k-points) on 16 vCPUs (AMD EPYC), summing to 4.2 min.", "BoltzTraP2, band interpolation and Boltzmann transport (58 atoms, 5 bands, 305 irreducible k-points): 3 s on 4 vCPUs (AMD EPYC).", "Together these used 68 vCPU-minutes."]}}